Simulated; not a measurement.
{"formula": "Ho2Ni2Pb", "space_group": "Cmmm", "property": "orbital make-up of the electronic states", "method": {"name": "r²SCAN, with Löwdin's projections of the states", "program": "our DFT code", "known_error": "In our tests on 61 crystals, our DFT code and VASP agreed within 0.05 eV on a centre and 1 point on a share nine times in ten, but another choice of orbitals often changes a share by 10 to 60% of itself, and typically moves a centre by 0.1 eV, or by 0.3 for an early metal's d and 0.7 for a metal's p."}, "notes": ["Our DFT code projects the states on free atoms' orbitals, made orthogonal by Löwdin's method, and our own script averages over energy, so counts and shares are approximate.", "A shell's centre is the mean energy of the middle 80% of its filled states, over all its element's atoms, and its marks are the means around their 10% and 90% points. Its count includes its share of the bonds, so a formally empty shell has one too.", "Energies are from the Fermi level, and states are counted down to −12 eV, or −17 for Ho 5d, Pb 6s and Pb 6p. A shell may have gaps between its marks, so its centre is a mean and needn't be a level. Weight in a distant band can pull a mark far out, and the centre too.", "Densities of states are of both spins, and are converged to about 5%, except beside narrow peaks and in dips. Those at the Fermi level are averaged over about 0.1 eV, so beside a steep edge they take in its tail.", "The rest of the states lies in shells that aren't named, such as most elements' outer s, or in no orbital, as between the atoms. Most metals' empty p shells aren't projected on, so their neighbours' counts and shares take in part of that weight.", "The d shell of Ho is wide enough to take in part of the neighbours' states, so its weight in the filled states and at the Fermi level can be too high.", "These states are calculated without spin–orbit coupling, which would split Pb 6p.", "The remaining notes are on the crystal's structure and ground state.", "Ho is calculated as trivalent, with its 4f electrons held in the core, so their moment and levels are left out. Its PAW file is pslibrary's, regenerated with an added f projector that was set by agreement with VASP.", "The ground state's values with spin–orbit coupling are our DFT code's without it, plus the changes that VASP finds in r²SCAN, since our DFT code can't add it with our PAW files that hold 4f electrons in the core."], "caution": "The crystal's structure or ground state is in some doubt; see the notes after the results.", "structure": {"cell": {"a": 3.942, "b": 14.102, "c": 3.645}, "sites": [["Ho", "4i", 0, 0.1405, 0], ["Ni", "4j", 0, 0.2991, 0.5], ["Pb", "2c", 0.5, 0, 0.5]], "relaxed_in": "r²SCAN", "starting_structure": "a calculated one from the Materials Project"}, "values": {"filled_shells": {"Ho 5d": {"electrons_per_atom": 2.2, "centre_eV": -2.42, "lower_mark_eV": -5.4, "upper_mark_eV": -0.5}, "Ni 3d": {"electrons_per_atom": 8.9, "centre_eV": -1.95, "lower_mark_eV": -2.9, "upper_mark_eV": -0.9}, "Pb 6s": {"electrons_per_atom": 1.5, "centre_eV": -9.07, "lower_mark_eV": -10.1, "upper_mark_eV": -5.4}, "Pb 6p": {"electrons_per_atom": 2.9, "centre_eV": -2.52, "lower_mark_eV": -4.8, "upper_mark_eV": -0.6}}, "states_at_the_fermi_level_per_eV_per_atom": 0.58, "mean_states_per_eV_per_atom_in_ranges_from_the_fermi_level": {"−1.5 to 0 eV": 1.07, "−0.3 to 0 eV": 0.57, "0 to 0.3 eV": 0.64, "0 to 1.5 eV": 0.61}, "shares_at_the_fermi_level_percent": {"Ho 5d": 36, "Ni 3d": 32, "Pb 6p": 17, "Pb 6s": 1, "the rest": 14}, "states_at_the_fermi_level_per_eV_per_atom_of_its_element": {"Ho 5d": 0.52, "Ni 3d": 0.46, "Pb 6s": 0.039, "Pb 6p": 0.5}}, "ground_state": {"method": "r²SCAN", "program": "our DFT code", "energy_above_hull_meV_per_atom": 0, "magnetic_order_without_4f_moments": "none"}, "notes_on_the_results": {"notes": ["Within 1.5 eV of the Fermi level the density of states, per eV and atom and averaged over about 0.1 eV, is highest (2.27) at −1.25 eV. Within 1.5 eV of the Fermi level it is lowest (0.56) at −0.10 eV.", "The remaining notes are on the crystal's structure and ground state.", "Learned potentials relaxed some other structures of this formula and put them higher, and DFT didn't calculate them, so one may still be lower."]}, "run_times": {"this_property": ["Our DFT code, r²SCAN single point with density of states (5 atoms, 810 k-points, 5,202-point k-mesh for the density of states): 24 s on 16 vCPUs (AMD EPYC)."]}}